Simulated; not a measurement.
{"series": "A molecule breaks one of a surface atom's bonds (the etchant: F₂; the proton's relay: none; the surface: Ge(111), with one H on each top Ge atom; the site: 1; the atom's end groups at first: F; the kind of bond: one to the solid; the earlier steps' gas: HF)", "what_changes": "the number of earlier steps on that atom", "about": "These values are gathered from the members' own records, and the series may have further members that aren't given here. A pair of members is compared in the methods that have both. The methods disagree on it if two put it in opposite orders, each by more than any stated margin, and it's otherwise too close to tell if one is within that margin. Signs are counted likewise. A percentage is null where the mean size is within the margin. Agreement between methods doesn't show that they're right.", "quantities": [{"quantity": "the reaction energy, in eV", "methods_and_checks": ["Plane-wave PAW DFT on slabs in VASP 6.6.1, with no zero-point terms. A learned potential proposed the structures, r²SCAN+rVV10 converged them, and any other method is a single point on those. Where 17 saddles from the same search were set against experiments, mostly for small molecules on silicon and metals, r²SCAN+rVV10's energy from the gas was off by 0.38 eV on average (70% of their mean size), and too low in 16. Against seven measured activation energies of eliminations from silanes, halodisilanes and germanes in the gas, r²SCAN+rVV10 with zero-point terms was off by 0.18 eV on average (8%), and missed our mark on the changes between like reactions (0.28 eV off, or about 100% of their mean size). On those molecules ωB97M-V (7%) and CCSD(T) (5%) met our marks. The highest step of one atom's removal didn't predict the measured activation energies of eight whole etches of Si and SiO₂, and missed our mark. Three of those, all by halogens or their atoms, had a stage for which no path to a stable product was found, and the other five were off by 0.8 eV on average (about 80%). These checks, and any counts of repeated searches, are from calculations in our DFT code, another code. The quickest 26 of 28 steps that were searched afresh in both codes had the same sort of outcome, though in one a search found only a part of the path. Their r²SCAN+rVV10 barriers and other energies differed by a mean 0.018 eV (under 2%), and by at most 0.05 eV but for two reaction energies (0.13 and 0.28 eV), whose searches probably found different products. The other 2 weren't compared. RPBE has no dispersion term, so can put a state that dispersion binds, as it does a large adsorbed molecule, far too high. The methods' agreement is therefore also counted without it."], "members": [{"member": "0, (*Ge)₃GeF, bond to *Ge (a back bond)", "note": "Its own record lists a doubt. A search for the etchant's first reaction there has a record of its own. In the surface after the step F74 lies 1.7 Å under Ge46, where it may not get directly from the gas.", "r²SCAN+rVV10": -5.72, "HSE06-D3(BJ)": -5.4, "rev-vdW-DF2": -5.4, "RPBE": -4.69}, {"member": "1, (*Ge)₂GeF₂, bond to *Ge (a back bond)", "note": "Its own record lists a doubt. A search for the etchant's first reaction there has a record of its own. It's to the lowest product found. In the lowest product one of the etchant's atoms bridges two others.", "r²SCAN+rVV10": -6.01, "HSE06-D3(BJ)": -5.76, "rev-vdW-DF2": -5.63, "RPBE": -5.11}, {"member": "2, (*Ge)GeF₃, bond to *Ge (a back bond)", "note": "Its own record lists a doubt. A search for the etchant's first reaction there has a record of its own. Earlier steps left its group in a pit, and the value includes the relief of any strain there.", "r²SCAN+rVV10": -5.67, "HSE06-D3(BJ)": -5.57, "rev-vdW-DF2": -5.33, "RPBE": -5.72}], "agreement": {"margin": 0.03, "all methods but RPBE": {"on_each_member's_sign": {"agree": 3, "disagree": 0}, "on_each_pair's_order": {"agree": 2, "disagree": 1}}, "all methods": {"on_each_member's_sign": {"agree": 3, "disagree": 0}, "on_each_pair's_order": {"agree": 1, "disagree": 2}}, "HSE06-D3(BJ) against r²SCAN+rVV10": {"on_each_member's_sign": {"agree": 3, "disagree": 0}, "on_each_pair's_order": {"agree": 2, "disagree": 1}, "mean_difference": 0.223, "mean_absolute_difference_as_percent_of_the_mean_size": 3.9, "mean_absolute_difference_in_changes_between_members_as_percent_of_their_mean_size": 64.7}, "rev-vdW-DF2 against r²SCAN+rVV10": {"on_each_member's_sign": {"agree": 3, "disagree": 0}, "on_each_pair's_order": {"agree": 3, "disagree": 0}, "mean_difference": 0.347, "mean_absolute_difference_as_percent_of_the_mean_size": 6.0, "mean_absolute_difference_in_changes_between_members_as_percent_of_their_mean_size": 17.6}, "RPBE against r²SCAN+rVV10": {"on_each_member's_sign": {"agree": 3, "disagree": 0}, "on_each_pair's_order": {"agree": 1, "disagree": 2}, "mean_difference": 0.627, "mean_absolute_difference_as_percent_of_the_mean_size": 11.4, "mean_absolute_difference_in_changes_between_members_as_percent_of_their_mean_size": 317.6}}}]}